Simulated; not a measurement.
{"formula": "NaTl3Nb4O9(PO4)2", "space_group": "Ama2", "property": "orbital make-up of the electronic states", "method": {"name": "r²SCAN, with Löwdin's projections of the states", "program": "our DFT code", "known_error": "In our tests on 61 crystals, our DFT code and VASP agreed within 0.05 eV on a centre and 1 point on a share nine times in ten, but another choice of orbitals often changes a share by 10 to 60% of itself, and typically moves a centre by 0.1 eV, or by 0.3 for an early metal's d and 0.7 for a metal's p."}, "notes": ["Our DFT code projects the states on free atoms' orbitals, made orthogonal by Löwdin's method, and our own script averages over energy, so counts and shares are approximate.", "A shell's centre is the mean energy of the middle 80% of its filled states, over all its element's atoms, and its marks are the means around their 10% and 90% points. Its count includes its share of the bonds, so a formally empty shell has one too.", "What a shell has below the lowest energy that is counted, as in the 2s bands of N, O and F, is left out, so its count can be short.", "Energies are from the valence-band top, and states are counted down to −12 eV, or −17 for Tl 6s. A shell may have gaps between its marks, so its centre is a mean and needn't be a level. Weight in a distant band can pull a mark far out, and the centre too.", "The shares of the highest filled and the lowest empty state are means over any states that are degenerate with them. Those within 0.3 eV can differ, since a flatter band nearby can outweigh that state.", "The rest of the states lies in shells that aren't named, such as most elements' outer s, or in no orbital, as between the atoms. Most metals' empty p shells aren't projected on, so their neighbours' counts and shares take in part of that weight.", "These states are calculated without spin–orbit coupling, which would split Tl 6p.", "The remaining notes are on the crystal's structure and ground state.", "The gap in r²SCAN is typically 20 to 30% too narrow, by our tests."], "values": {"filled_shells": {"Tl 6s": {"electrons_per_atom": 1.9, "centre_eV": -2.2, "lower_mark_eV": -4.8, "upper_mark_eV": -0.2}, "Tl 6p": {"electrons_per_atom": 0.5, "centre_eV": -2.7, "lower_mark_eV": -5.2, "upper_mark_eV": -0.6}, "Nb 4d": {"electrons_per_atom": 2.5, "centre_eV": -3.71, "lower_mark_eV": -5.6, "upper_mark_eV": -1.6}, "P 3p": {"electrons_per_atom": 1.0, "centre_eV": -5.03, "lower_mark_eV": -6.1, "upper_mark_eV": -2.5}, "O 2p": {"electrons_per_atom": 4.9, "centre_eV": -2.46, "lower_mark_eV": -5.4, "upper_mark_eV": -0.6}}, "shares_within_0.3_eV_of_the_valence_band_top_percent": {"O 2p": 72, "Tl 6s": 22, "Tl 6p": 2, "Nb 4d": 1, "the rest": 2}, "shares_within_0.3_eV_of_the_conduction_band_bottom_percent": {"Nb 4d": 83, "O 2p": 12, "Tl 6p": 1, "P 3p": 1, "the rest": 2}, "shares_of_the_highest_filled_state_percent": {"O 2p": 65, "Tl 6s": 30, "Tl 6p": 2, "Nb 4d": 1, "the rest": 2}, "shares_of_the_lowest_empty_state_percent": {"Nb 4d": 86, "O 2p": 9, "Tl 6p": 2, "P 3p": 1, "the rest": 3}}, "structure": {"cell": {"a": 7.363, "b": 21.387, "c": 9.911}, "sites": [["Na", "4a", 0, 0, -0.0011], ["Tl", "4b", 0.25, 0.0282, 0.2905], ["Tl", "4b", 0.25, 0.1986, 0.1163], ["Tl", "4b", 0.25, 0.3606, 0.3025], ["Nb", "4a", 0, 0, 0.629], ["Nb", "4b", 0.25, 0.2366, 0.721], ["Nb", "8c", -0.0004, 0.3463, 0.9391], ["P", "4b", 0.25, 0.0876, 0.8575], ["P", "4b", 0.25, 0.385, 0.6631], ["O", "4b", 0.25, 0.0747, 0.0077], ["O", "4b", 0.25, 0.1501, 0.3647], ["O", "4b", 0.25, 0.1594, 0.8338], ["O", "4b", 0.25, 0.3157, 0.6099], ["O", "4b", 0.25, 0.3541, 0.9931], ["O", "4b", 0.25, 0.4297, 0.5447], ["O", "4b", 0.25, 0.4718, 0.1584], ["O", "8c", 0.0427, 0.065, 0.5048], ["O", "8c", 0.0618, 0.2723, 0.8298], ["O", "8c", 0.0672, 0.1972, 0.5945], ["O", "8c", 0.0751, 0.0613, 0.7927], ["O", "8c", 0.0785, 0.3934, 0.7516]], "relaxed_in": "r²SCAN", "starting_structure": "a measured one from the Crystallography Open Database"}, "ground_state": {"method": "r²SCAN", "program": "our DFT code", "energy_above_hull_meV_per_atom": 0, "magnetic_order": "none"}, "run_times": {"this_property": ["Our DFT code, r²SCAN single point with density of states (54 atoms, 36 k-points, 392-point k-mesh for the density of states): 7.8 min on 16 vCPUs (AMD EPYC)."]}}